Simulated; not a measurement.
{"formula": "AgHg2GaS4", "space_group": "I-42m", "property": "dielectric response", "method": {"name": "r²SCAN perturbation theory, at 0 K", "program": "dft"}, "notes": ["In our tests on crystals that have gaps under 1.5 eV and no Pb or Bi, the electronic permittivity was up to 40% off.", "The indices and the reflectance, at normal incidence, hold well below the gap and above the vibrations, and the polarisability is by Clausius and Mossotti's relation. A single permittivity is a mean over directions, and the single index and the reflectance follow from the mean electronic permittivity. The principal indices are listed lowest first, and the birefringence is their spread.", "Tensors have x along a and y in the plane of a and b, and a Born tensor is that of the atom at its site's listed position, with a row for each direction of the field.", "The listed frequencies are harmonic, at Γ and transverse, with each degenerate set given once. Stability away from Γ wasn't calculated.", "The static permittivity is for a cell that keeps its shape, so it leaves out any part from a piezoelectric strain.", "The values leave out spin–orbit coupling.", "The remaining notes are on the crystal's structure and ground state.", "r²SCAN puts Cu's and Ag's filled d levels too high, so such a compound's gap is typically 0.6 to 1.1 eV too narrow, and can close."], "caution": "Some of these results are doubtful; see the notes after them.", "values": {"static_permittivity": 17.6, "electronic_permittivity": 7.98, "ionic_permittivity": 9.64, "refractive_index": 2.83, "principal_refractive_indices": [2.825, 2.825, 2.826], "birefringence": 0.001, "reflectance_below_the_gap": 0.228, "electronic_polarisability_Å3_per_formula_unit": 31.7, "static_permittivity_tensor": [[19.4, 0, 0], [0, 19.4, 0], [0, 0, 14.0]], "electronic_permittivity_tensor": [[7.98, 0, 0], [0, 7.98, 0], [0, 0, 7.98]], "born_charges_e": [{"site": "Ag", "mean": 1.2, "tensor": [[1.26, 0, 0], [0, 1.26, 0], [0, 0, 1.08]]}, {"site": "Hg", "mean": 2.77, "tensor": [[2.82, 0.04, 0], [-0.04, 2.82, 0], [0, 0, 2.69]]}, {"site": "Ga", "mean": 2.77, "tensor": [[2.64, 0, 0], [0, 2.64, 0], [0, 0, 3.03]]}, {"site": "S", "mean": -2.38, "tensor": [[-2.38, 0.16, 0.54], [0.16, -2.38, 0.54], [0.54, 0.54, -2.37]]}], "infrared_active_frequencies_cm-1": [24, 52, 56, 117, 134, 197, 228, 236, 321, 332], "permittivity_that_each_adds": [2.76, 1.13, 0.01, 1.45, 0.72, 0.91, 1.93, 0.05, 0.36, 0.32], "other_optical_frequencies_cm-1": [27, 247, 263, 290, 330], "highest_polar_longitudinal_frequency_cm-1": 347}, "structure": {"cell": {"a": 5.841, "c": 11.124}, "sites": [["Ag", "2a", 0, 0, 0], ["Hg", "4d", 0, 0.5, 0.25], ["Ga", "2b", 0, 0, 0.5], ["S", "8i", 0.2304, 0.2304, 0.3856]], "relaxed_in": "r²SCAN", "starting_structure": "a calculated one, made by putting other elements into a structure from the Materials Project or the Crystallography Open Database and relaxing it with the learned potential PET-OMat"}, "ground_state": {"method": "r²SCAN", "program": "dft", "energy_above_hull_meV_per_atom": 18, "magnetic_order": "none"}, "notes_on_the_results": {"notes": ["The least direct gap is only 0.53 eV in r²SCAN, whose gaps are usually too narrow, so the electronic permittivity and the figures that follow from it may be too large. In our tests r²SCAN's ε∞ was 7% above measurement in GaAs, but 29% in Cu₂O, whose band edge has d states.", "Of the 9.64 that the ions add to the mean permittivity, 2.76 comes from the vibration at 24 cm⁻¹ (kinetic energy 46% Ag, 39% Hg and 12% S), 1.93 from that at 228 cm⁻¹ (73% S and 22% Ga) and 1.45 from that at 117 cm⁻¹ (34% Ag, 27% Ga, 21% S and 18% Hg). The polar vibrations' mean frequency, weighted by what each adds and taken over inverse squares, is 42 cm⁻¹.", "The lowest optical vibration's kinetic energy is 46% Ag, 39% Hg and 12% S, and the highest one's 77% S and 22% Ga."], "on_the_method": {"known_error": "In our tests against measurements, in r²SCAN, electronic permittivities over 5, in transition metals' compounds, were typically 16% too high (12 crystals), and static ones under 20 in those compounds were 13% off (10, mostly measured at room temperature)."}}, "run_times": {"this_property": ["r²SCAN DFPT Γ-point phonons, permittivity and Born charges with their ground state (8 atoms, 200 k-points, further k-points of its own for the field's response): 49 s on 16 vCPUs (AMD EPYC).", "r²SCAN DFPT Γ-point phonons with their ground state (8 atoms, 800 k-points): 81 s on 16 vCPUs (AMD EPYC).", "Together these used 35 vCPU-minutes."]}}